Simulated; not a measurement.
{"formula": "MgSiAsP", "space_group": "Cc", "property": "point defect", "of": {"defect": "C on As's site"}, "method": {"name": "r²SCAN supercell at one k-point, searched from several starting structures in PBEsol, corrected for its size, and set against HSE06's band edges", "program": "VASP 6.6.1, with our DFT code for the band edges and the permittivity, and pydefect 0.10.1 for the correction", "known_error": "Twenty-four acceptors' levels were 0.26 eV from measured ones on average, and mostly too deep, and localised holes were up to 0.8 eV too deep; formation energies were 0.5 eV off for Schottky and Frenkel pairs, nearly all in halides, and a like calculation of neutral oxygen vacancies was 0.8 eV off."}, "notes": ["Charges from +1 to −1 were calculated, in a supercell of 48 atoms whose images lie 10.5 Å apart. There, at one mean-value k-point, away from Γ, VASP relaxed six defect structures with PBEsol, and then, with r²SCAN, the best at each charge that the defect held. A relaxation stops, often at its first step in the second functional, once it is predicted to gain under 4 meV more in the first or 8 meV in the second, and that gain is counted. One that runs out of steps may have up to 50 meV left. The size correction (after Kumagai and Oba) uses a static permittivity of 10.4 to 10.7 by axis.", "The remaining notes are on the crystal's structure and ground state.", "The gap in r²SCAN is typically 20 to 30% too narrow, by our tests."], "caution": "Some of these results are doubtful; see the notes after them.", "structure": {"cell": {"a": 8.232, "b": 8.232, "c": 6.594, "beta": 127.78}, "sites": [["Mg", "4a", 0, 0.1317, 0], ["Si", "4a", 0.0118, 0.3802, 0.4996], ["As", "4a", 0.1519, 0.1429, 0.7494], ["P", "4a", 0.1127, 0.3969, 0.2502]], "relaxed_in": "r²SCAN", "starting_structure": "a calculated one from the Open Quantum Materials Database"}, "values": {"host_band_gap_eV": 1.86, "stable_charges": [0, -1], "further_charges_may_be_stable": true, "transition_levels": [{"charges": "0/-1", "above_valence_band_eV": 0.15, "below_conduction_band_eV": 1.72}], "formation_energy_with_fermi_level_at_valence_band_top_eV": {"+1": 3.36, "0": 3.14, "-1": 3.28}, "formation_energy_with_fermi_level_in_mid_gap_eV": 2.35, "growth_for_these_energies": {"favours_the_defect": "most", "chemical_potentials_from_elements_at_0_K_eV": {"C": -0.32, "As": -0.06}, "in_equilibrium_with": ["solid MgSiP₂ from the Materials Project", "solid Mg₃As₂ from the Materials Project", "solid MgAs₄ from the Materials Project", "solid SiC from the Materials Project"]}, "unpaired_electrons": {"0": 1, "-1": 0}}, "ground_state": {"method": "r²SCAN", "program": "our DFT code", "energy_above_hull_meV_per_atom": 2, "magnetic_order": "none"}, "notes_on_the_results": {"notes": ["Aligned by the mean electrostatic potential, HSE06's valence-band top lies 0.26 eV below r²SCAN's, and its conduction-band bottom 0.07 eV above r²SCAN's, whose gap is 1.53 eV with the supercell's settings. Unless it is said below, a deep level stays put while those edges move, so its depth changes by that edge's shift.", "At the level (0/−1) the hole is localised on a single C (one with 2 Mg and 2 Si neighbours), though it is at the point of spreading. Its energy is taken from the orbital that it empties, in the distorted cell with that orbital filled, since r²SCAN would spread it out, and moves with the valence-band top from r²SCAN to HSE06. In our tests holes that spread this far over their neighbours came out 0.2 to 0.3 eV too deep in a cell of the usual size. So this acceptor may really be shallow. It isn't known whether the defect can turn positive, since no starting structure put a second hole into the first one's distortion.", "At a charge of −1, it has 2 Si at 1.85 Å and 2 Mg at 2.25 Å, where As had 2 Si at 2.35 Å and 2 Mg at 2.62 Å. At a charge of 0 the defect has the localised hole. 46% of its orbital is on one C, with 7% on one As nearby. The C's 2 bonds to Si, of 1.85 Å, lengthen by 0.07 Å, and its 2 bonds to Mg, of 2.25 Å, lengthen by between 0.14 and 0.21 Å.", "These energies put the crystal 2 meV per atom above its competing phases of other formulas, which is within the functional's error, so it is taken as level with them, which narrows the chemical potentials' range or fixes them.", "These further numbers aren't settled. The distortion that traps the hole costs 0.51 eV, so that its light would peak at 1.21 eV.", "At a charge of +1, where it isn't stable, the last carriers may be the band's own, which only so small a cell holds near the defect. Only the nearest neighbours are listed, so longer bonds may be left out."]}, "run_times": {"this_property": ["Our DFT code, r²SCAN single point (8 atoms, 60 k-points): 7 s on 4 vCPUs (AMD EPYC).", "Our DFT code, HSE06 single point with band energies (8 atoms, 60 k-points, bands at 4 k-points): 65 s on 16 vCPUs (AMD EPYC).", "Our DFT code, r²SCAN single point with band energies (8 atoms, 5×5×5 k-mesh, bands at 4 k-points): 13 s on 4 vCPUs (AMD EPYC).", "Our DFT code, r²SCAN DFPT Γ-point phonons, permittivity and Born charges with their ground state (8 atoms, 80 k-points, further k-points of its own for the field's response): 46 s on 16 vCPUs (AMD EPYC).", "pydefect, finite-size charge corrections, 9 runs: 1 to 3 s each on 4 vCPUs (AMD EPYC), summing to 21 s.", "Its runs, timed or not, include those on the perfect crystal, and any on an element, but not those behind its hull of competing phases."]}}